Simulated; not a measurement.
{"formula": "Ba4SbAs2", "space_group": "I-42d", "property": "Mössbauer parameters", "of": {"nucleus": "121Sb"}, "method": {"name": "r²SCAN+rVV10", "program": "dft", "known_error": "In our tests its isomer shifts missed 16 measured ones by 0.5 mm/s on average, and its quadrupole couplings missed 83 measured ones of various elements, three of them Sb's, by 10% in the median."}, "notes": ["The parameters are for atoms at rest. Velocities are for the γ ray of 37.13 keV. The coupling is eQVzz, for the ground level's tabulated quadrupole moment Q of −543 mb (Stone, IAEA, INDC(NDS)-0833, 2021).", "The isomer shift is against InSb, from the density at the nucleus by a straight line that is fitted to the measured shifts of 16 sites. In our tests that line put InSb itself at +0.47 mm/s, and not at zero. How well it ranks similar crystals hasn't been tested.", "Spin–orbit coupling is left out, which can move the gradients at and beside Sb. In our tests it moved some heavy elements' by next to nothing, and Bi's in Bi₂Se₃ by over half."], "values": {"sites": {"Sb": {"isomer_shift_mm_per_s": 0.72, "quadrupole_coupling_mm_per_s": -0.66, "Vzz_1e21_V_per_m2": 1.5, "asymmetry": 0, "Vzz_axis": "along c"}}}, "structure": {"cell": {"a": 10.119, "c": 10.055}, "sites": [["Ba", "16e", 0.0737, 0.1737, 0.3102], ["Sb", "4a", 0, 0, 0], ["As", "8d", 0.3737, 0.25, 0.125]], "relaxed_in": "r²SCAN+rVV10", "starting_structure": "a calculated one from the Alexandria database"}, "ground_state": {"method": "r²SCAN+rVV10", "program": "dft", "energy_above_hull_meV_per_atom": 53, "magnetic_order": "none"}, "notes_on_the_results": {"notes": ["By Löwdin's projections, Sb's valence shell holds 1.52 s and 3.83 p electrons, of which the p orbital along the axis of Vzz holds 1.28 electrons, and the two across it 1.27 each on average. These counts move charge from anions to cations, so they compare only between sites with like neighbours, and to about 0.03 electron. In our tests an imbalance of under 0.2 electron followed the gradient poorly. In a few test crystals an s electron was worth about −19 mm/s of shift, and a p electron +1."]}, "run_times": {"this_property": ["r²SCAN+rVV10 single point with electric field gradients, 2 runs (14 atoms): 18 s (192 k-points) and 30 s (8×8×8 k-mesh) on 16 vCPUs (AMD EPYC).", "r²SCAN+rVV10 single point (14 atoms, 192 k-points): 29 s on 16 vCPUs (AMD EPYC).", "Together these used 21 vCPU-minutes."]}}